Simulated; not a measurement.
{"formula": "Y4CoPt3", "space_group": "Pmm2", "property": "magnetic ground state among collinear orders", "method": {"name": "r²SCAN", "program": "dft", "known_error": "On metals of V to Ni other than oxides and halides in our tests, it told rightly whether a magnet has a net moment or is an antiferromagnet in 82 of 96, made strong magnets' net moments 14% too large on average, and gave moments to 13 of 22 that have no magnetic order. Its competing phases and elements may have used any of our builds. Put on one zero, their energies agreed within 0.13 meV per atom in nine of ten, but about one magnetic run in fifty ended in another state."}, "notes": ["The moments are spins alone, and a site's is that within a sphere whose radius is about 0.4 of its atom's shortest bond.", "A label such as Y1 counts that element's sites, in the structure's order.", "The values with spin–orbit coupling rest on a further run, with no atom moved and the spins started along c. All the others leave it out.", "Moments that are too large can reverse the polarisation's sign, as they do in iron.", "r²SCAN puts the magnetic metals Cr, Fe and Co too low in energy beside many of their compounds, so one that has been made can seem unstable, most of all where that element is among its competing phases.", "In our tests r²SCAN made most magnetic metals' net moments too large, a few by over half. A weak moment can be several times too large, and even a large one may not be real."], "caution": "Some of these results are doubtful; see the notes after them.", "structure": {"cell": {"a": 3.862, "b": 4.258, "c": 10.744}, "sites": [["Y", "1a", 0, 0, 0], ["Y", "1b", 0, 0.5, 0.2841], ["Y", "1c", 0.5, 0, 0.5037], ["Y", "1d", 0.5, 0.5, 0.782], ["Pt", "1a", 0, 0, 0.7302], ["Pt", "1b", 0, 0.5, 0.5541], ["Pt", "1c", 0.5, 0, 0.2178], ["Co", "1d", 0.5, 0.5, 0.0748]], "relaxed_in": "r²SCAN", "starting_structure": "a guess, made by putting other elements into a known structure and scaling its cell"}, "values": {"magnetic_order": "ferromagnetic", "kind_of_order_is_decided_in_this_method": true, "net_moment_μB_per_formula_unit": 1.25, "magnetisation_T": 0.082, "site_moments_μB": {"Y1": -0.12, "Y2": -0.05, "Y3": 0.03, "Pt3": 0.04, "Co": 1.69}, "spin_polarisation_at_fermi_level_percent": -4, "with_spin_orbit": {"sizes_of_spin_moments_μB": {"Co": 1.68}, "net_spin_moment_μB_per_formula_unit": 1.16}, "without_it_on_the_same_k_points": {"sizes_of_spin_moments_μB": {"Co": 1.68}, "net_spin_moment_μB_per_formula_unit": 1.24}, "list_of_orders": [{"order": "parallel spins", "energy_meV_per_magnetic_atom": 0}, {"order": "spins opposed in none of the Co–Co pairs at 3.86 Å, none at 4.26 Å and half at 10.74 Å", "energy_meV_per_magnetic_atom": 4.8}, {"order": "spins opposed in none of the Co–Co pairs at 3.86 Å, none at 4.26 Å and all at 10.74 Å", "energy_meV_per_magnetic_atom": 15.2}, {"order": "spins opposed in none of the Co–Co pairs at 3.86 Å, all at 4.26 Å and none at 10.74 Å", "energy_meV_per_magnetic_atom": 36}, {"order": "spins opposed in all of the Co–Co pairs at 3.86 Å, none at 4.26 Å and all at 10.74 Å", "energy_meV_per_magnetic_atom": 96}]}, "ground_state": {"method": "r²SCAN", "program": "dft", "energy_above_hull_meV_per_atom": 61}, "notes_on_the_results": {"notes": ["By their coarse meshes of k-points, the list's energies can be several meV off.", "The polarisation is averaged over about 0.1 eV, and is negative since it favours the minority spin.", "This is the lowest state found from ten collinear starts. The list's distances and energies, per Co, are from rougher runs with fewer k-points, on the structure relaxed from parallel spins. With the full k-points, and relaxed only where that promised a gain, the best other state of short period (spins opposed in none of the pairs at 3.86 Å, none at 4.26 Å and all at 10.74 Å) lies 8.8 meV per Co higher. An order that turns over less often, as with two layers up and two down, or unevenly, as with one spin in four, lies closer to parallel spins, at +4.5 meV per Co with the full k-points, but isn't counted as the best other state. The list leaves out further states, from +40 up."]}}